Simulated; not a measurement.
{"property": "hyperfine couplings of a paramagnetic defect, as ESR and ENDOR would see them", "host": "wurtzite GaN", "formula": "GaN", "defect": "In on a site of Ga next to a vacancy of N", "symbol": "In_Ga–v_N", "charge": 0, "spin_S": "1/2", "method": "Every coupling is calculated by DFT, and not measured, in the plane-wave PAW program VASP 6.6.1 (a patched build), with the tensors as in Szász, Hornos, Marsman and Gali (Phys. Rev. B 88, 075202). Each is under its method's name: the screened hybrid HSE06; DD-PBE0, an unscreened hybrid with a share of 1/ε∞ = 0.184 of exact exchange (with ε∞ from r²SCAN in our DFT code); the meta-GGA r²SCAN; or the GGA PBEsol. With less exact exchange a trapped carrier tends to spread further. The cell has 156 sites, on r²SCAN's lattice from our DFT code, with one mean-value k-point, a cutoff of 405 eV and the PAW files Ga_d_GW, In_d and N. The starting structure and the spin came from an earlier search over sites, shapes and spins, in r²SCAN and HSE06 in our DFT code. HSE06 relaxed it at that spin, aiming at forces under 0.05 eV/Å. Each method was then made self-consistent at that one structure and spin, from HSE06's orbitals. To show the one k-point's error, which is probably smaller in the hybrids, PBEsol was also run on a 2×2×2 Monkhorst–Pack mesh. The contact term includes VASP's perturbative term for the core's polarisation at N, which VASP finds with a GGA's potential in every method. It leaves out the frozen core's polarisation at Ga and In. The calculation is scalar-relativistic, with no spin–orbit coupling, and so has no g shift and no orbital term. It has no vibrations either. Nuclear spins, moments and abundances are from EasySpin's table, after Stone (IAEA INDC(NDS)-0658 and 0650).", "lab_check": "For nuclei other than transition-metal guests' own, the method passed its check against 73 measured couplings of 45 centres: HSE06's median error in a coupling's size was 7%, with 65 within 30%. DD-PBE0's was 7%, r²SCAN's 10% and PBEsol's 19%. HSE06's median error in 16 measured quadrupole couplings' sizes was 8%, and 58 of 71 centres had the point group of their source's model. Signs weren't checked, and many of the measured values were read from abstracts or from others' tables. Another 8 measured centres have no finished calculation.", "known_error": "In tests in HSE06 on a few centres, the largest coupling of the atom with the most spin changed by up to 7% in a cell twice as large (5 centres, in SiC, AlN, Si₃N₄ and HfO₂), by up to 3% with a higher cutoff and finer grids (9 centres), and by under 1% when relaxed further (10). In the first two of those tests, weaker couplings changed by up to 11% and 6%. All of those were at the Γ point. For five more centres in smaller cells of InGaZnO₄, In₂O₃ and ZnO, three of them at a mean-value point, the higher cutoff and finer grids changed none by over 4%. In narrower gaps the spin reaches further, and the errors are larger: for Se⁺ in Si, in PBEsol, 512 sites on a mesh changed the nearest Si's coupling by about 20%, and a weaker one by over a factor of two. Each PAW file was tested on a few small radicals or free ions, against all-electron X2C in PySCF in the same functional, with the coupling's operator by our own code. Each isotope below has VASP's error in a for the worst test with s-like spin, and for the worst with pure p or d spin, whose a comes from polarisation alone, where there was such a test. Those errors are percentages of the all-electron HSE06 value, and a positive one lies on the side away from zero. With p or d spin, much of r²SCAN's and PBEsol's difference from HSE06 in a is this error in the core's treatment, so b and the atoms' spins compare the functionals more fairly. The field gradients weren't tested in that way. Quadrupole couplings of B, Zn, Ga, Ge and In may be somewhat off. Searching 61 defects again, with three times the random moves, found a lower state at 7 of their 183 stable charges (4%).", "definitions": "Couplings are for H = S·A·I, with the state's whole spin S, and include the sign of the isotope's magnetic moment. The isotropic part a is the contact term. The axial part b is half of the dipolar principal value of largest size, so an axial tensor has a + 2b along its axis and a − b across it. At g = 2, 28.0 MHz splits a line by 1 mT. Vzz is the electric field gradient's principal value of largest size, and η is |Vxx − Vyy|/|Vzz|. In the methods other than HSE06, b and Vzz are from the principal values whose axes lie nearest to HSE06's. An atom's spin is the net spin, in electrons, of all the space that is nearer to it than to any other atom, so a vacancy's is shared among its neighbours. The parts by angular momentum are those within its PAW sphere, which misses much of a diffuse orbital and can take in some of a neighbour's. Places are in Å from the defect's middle. They and the axes are in the Cartesian frame of the primitive cell below. A small v is a vacancy.", "structure_in_HSE06": {"in_words": "One In lies 0.35 Å from a 4-fold site of Ga, with 3 N at 2.15 to 2.20 Å. A 4-fold site of N is empty, 1.60 Å from the In.", "atoms_as_element_x_y_z_spin": ["In 0.00 -0.77 0.23 0.08", "Ga -1.54 1.74 0.49 0.13", "Ga 1.54 1.74 0.49 0.13", "Ga 0.00 0.66 -2.24 0.24", "N -1.67 -2.02 -0.28 0.02", "N 1.68 -2.02 -0.28 0.02", "N 0.00 -1.03 2.41 0.00"]}, "spin_on_all_atoms_by_element": {"HSE06": {"Ga": 0.57, "In": 0.08, "N": 0.35}, "DD-PBE0": {"Ga": 0.56, "In": 0.08, "N": 0.36}, "r²SCAN": {"Ga": 0.56, "In": 0.07, "N": 0.37}, "PBEsol": {"Ga": 0.54, "In": 0.08, "N": 0.39}, "PBEsol on the mesh": {"Ga": 0.54, "In": 0.08, "N": 0.39}}, "isotopes": {"¹¹⁵In": {"I": "9/2", "γ/2π_MHz/T": 9.386, "Q_barn": 0.77, "natural_abundance_percent": 95.71, "tests_on_radicals": {"with s-like spin": {"all_electron_a_in_HSE06_MHz": 3007, "VASP's_error_percent": {"HSE06": -3, "r²SCAN": 0, "PBEsol": 1}}, "with pure p spin": {"all_electron_a_in_HSE06_MHz": -489, "VASP's_error_percent": {"HSE06": -3, "r²SCAN": 2, "PBEsol": -2}}, "VASP's_error_in_b_in_HSE06_percent": 0}}, "⁶⁹Ga": {"I": "3/2", "γ/2π_MHz/T": 10.248, "Q_barn": 0.171, "natural_abundance_percent": 60.108, "tests_on_radicals": {"with s-like spin": {"all_electron_a_in_HSE06_MHz": 1783, "VASP's_error_percent": {"HSE06": -1, "r²SCAN": -3, "PBEsol": 0}}, "with pure p spin": {"all_electron_a_in_HSE06_MHz": -310, "VASP's_error_percent": {"HSE06": 22, "r²SCAN": 31, "PBEsol": 5}}, "VASP's_error_in_b_in_HSE06_percent": -2}}, "¹⁴N": {"I": "1", "γ/2π_MHz/T": 3.078, "Q_barn": 0.02044, "natural_abundance_percent": 99.632, "tests_on_radicals": {"with s-like spin": {"all_electron_a_in_HSE06_MHz": 127, "VASP's_error_percent": {"HSE06": 2, "r²SCAN": 13, "PBEsol": 5}}, "with pure p spin": {"all_electron_a_in_HSE06_MHz": 26.2, "VASP's_error_percent": {"HSE06": 6, "r²SCAN": 67, "PBEsol": 22}}, "VASP's_error_in_b_in_HSE06_percent": 3}}}, "about_the_shells": "No symmetry was imposed on the runs. The approximate point group has those of the crystal's operations that keep the nearby atoms within 0.07 Å (0.2 Å in a flexible network, if its bonds match), and the main spins and their couplings within 15%, in HSE06 or on a mesh if one was run. Spins and tensors are averaged over it, since the supercell and its k-point often have less symmetry than the defect. Where they split like nuclei by more than that, the group found is too low. A shell is the nuclei of one element that lie about as far from the defect's middle and whose principal values match within about 5% of the largest, by symmetry or by chance. Its values are their mean, and its place, neighbours and axis are those of one of them. Only the defect's own atoms, those with the most spin and the most strongly coupled are given, and none that lies nearly as close to the defect's image in the next cell. The values are for one frozen structure, whose spin can be gathered on fewer atoms than ESR finds. A real centre that hops or tunnels between like distortions shows their average, and one on another of the host's sites may differ.", "approximate_point_group": "Cs", "shells": [{"nucleus": "¹¹⁵In", "count": 1, "role": "the defect's own", "place_Å": "0.00 -0.77 0.23", "from_the_nearest_atom_with_the_most_spin_Å": 2.86, "neighbours": "3 N at 2.15 to 2.20 Å", "spin_on_each_atom": {"HSE06": 0.077, "DD-PBE0": 0.077, "r²SCAN": 0.07, "PBEsol": 0.078, "PBEsol on the mesh": 0.075}, "spin_in_its_sphere_in_HSE06": {"s": 0.002, "p": 0.02, "d": 0.019}, "isotropic_a_MHz": {"PBEsol": 285, "PBEsol on the mesh": 182}, "axial_b_MHz": {"HSE06": 41.9, "DD-PBE0": 40.4, "r²SCAN": 39.8, "PBEsol": 33.9, "PBEsol on the mesh": 33.5}, "principal_values_in_HSE06_MHz": [138, 17.5, 6.64], "axis_of_b_in_HSE06": "0.00 -0.19 0.98", "quadrupole_coupling_eQVzz/h_MHz": {"HSE06": -44.6, "DD-PBE0": -41.1, "r²SCAN": -39.7, "PBEsol": -27.7, "PBEsol on the mesh": -27.5}, "η_in_HSE06": 0.29}, {"nucleus": "⁶⁹Ga", "count": 1, "role": "the one with the most spin in HSE06", "place_Å": "0.00 0.66 -2.24", "neighbours": "3 N at 1.95 Å", "spin_on_each_atom": {"HSE06": 0.243, "DD-PBE0": 0.235, "r²SCAN": 0.238, "PBEsol": 0.2, "PBEsol on the mesh": 0.209}, "spin_in_its_sphere_in_HSE06": {"s": 0.064, "p": 0.088, "d": 0.006}, "isotropic_a_MHz": {"HSE06": 1245, "DD-PBE0": 1220, "r²SCAN": 1265, "PBEsol": 1076, "PBEsol on the mesh": 1151}, "axial_b_MHz": {"HSE06": 57.0, "DD-PBE0": 55.4, "r²SCAN": 57.2, "PBEsol": 46.4, "PBEsol on the mesh": 48.0}, "principal_values_in_HSE06_MHz": [1360, 1190, 1187], "axis_of_b_in_HSE06": "0.00 -0.17 0.98", "quadrupole_coupling_eQVzz/h_MHz": {"HSE06": 24.6, "DD-PBE0": 25.1, "r²SCAN": 24.2, "PBEsol": 27.7, "PBEsol on the mesh": 26.9}, "η_in_HSE06": 0.54}, {"nucleus": "⁶⁹Ga", "count": 2, "place_Å": "1.54 1.74 0.49", "from_the_nearest_atom_with_the_most_spin_Å": 3.32, "neighbours": "3 N at 1.93 to 1.97 Å", "spin_on_each_atom": {"HSE06": 0.128, "DD-PBE0": 0.126, "r²SCAN": 0.124, "PBEsol": 0.117, "PBEsol on the mesh": 0.113}, "spin_in_its_sphere_in_HSE06": {"s": 0.029, "p": 0.037, "d": 0.006}, "isotropic_a_MHz": {"HSE06": 569, "DD-PBE0": 572, "r²SCAN": 605, "PBEsol": 575, "PBEsol on the mesh": 545}, "axial_b_MHz": {"HSE06": 26.3, "DD-PBE0": 25.9, "r²SCAN": 26.7, "PBEsol": 23.2, "PBEsol on the mesh": 22.4}, "principal_values_in_HSE06_MHz": [622, 543, 543], "axis_of_b_in_HSE06": "0.97 0.24 0.06", "quadrupole_coupling_eQVzz/h_MHz": {"HSE06": 34.8, "DD-PBE0": 34.8, "r²SCAN": 33.4, "PBEsol": 34.9, "PBEsol on the mesh": 35.2}, "η_in_HSE06": 0.37}, {"nucleus": "⁶⁹Ga", "count": 1, "place_Å": "0.00 -1.11 -4.83", "from_the_nearest_atom_with_the_most_spin_Å": 3.14, "neighbours": "4 N at 1.93 to 1.95 Å", "spin_on_each_atom": {"HSE06": 0.012, "DD-PBE0": 0.012, "r²SCAN": 0.012, "PBEsol": 0.013, "PBEsol on the mesh": 0.013}, "spin_in_its_sphere_in_HSE06": {"s": 0.004, "p": 0.006, "d": 0.002}, "isotropic_a_MHz": {"HSE06": 72.2, "DD-PBE0": 75.6, "r²SCAN": 81.3, "PBEsol": 87.6, "PBEsol on the mesh": 88.3}, "axial_b_MHz": {"HSE06": 4.91, "DD-PBE0": 4.95, "r²SCAN": 5.18, "PBEsol": 4.88, "PBEsol on the mesh": 4.67}, "principal_values_in_HSE06_MHz": [82.1, 67.4, 67.2], "axis_of_b_in_HSE06": "0.00 -0.37 0.93", "quadrupole_coupling_eQVzz/h_MHz": {"HSE06": 3.06, "DD-PBE0": 3.04, "r²SCAN": 3.03, "PBEsol": 3.01, "PBEsol on the mesh": 2.98}, "η_in_HSE06": 0.82}, {"nucleus": "¹⁴N", "count": 1, "place_Å": "0.00 -1.17 -2.91", "from_the_nearest_atom_with_the_most_spin_Å": 1.95, "neighbours": "4 Ga at 1.93 to 1.95 Å", "spin_on_each_atom": {"HSE06": 0.087, "DD-PBE0": 0.086, "r²SCAN": 0.089, "PBEsol": 0.08, "PBEsol on the mesh": 0.081}, "spin_in_its_sphere_in_HSE06": {"s": 0.012, "p": 0.052}, "isotropic_a_MHz": {"HSE06": 36.8, "DD-PBE0": 36.4, "r²SCAN": 38.5, "PBEsol": 34.5, "PBEsol on the mesh": 35.3}, "core's_part_of_a_in_HSE06_MHz": -3.39, "axial_b_MHz": {"HSE06": 3.92, "DD-PBE0": 3.89, "r²SCAN": 4.04, "PBEsol": 3.43, "PBEsol on the mesh": 3.44}, "principal_values_in_HSE06_MHz": [44.6, 32.9, 32.8], "axis_of_b_in_HSE06": "0.00 0.68 0.73", "quadrupole_coupling_eQVzz/h_MHz": {"HSE06": -0.12, "DD-PBE0": -0.11, "r²SCAN": -0.1, "PBEsol": -0.03, "PBEsol on the mesh": -0.06}, "η_in_HSE06": 0.07}, {"nucleus": "¹⁴N", "count": 2, "place_Å": "1.60 1.70 2.43", "from_the_nearest_atom_with_the_most_spin_Å": 5.05, "neighbours": "4 Ga at 1.94 to 1.95 Å", "spin_on_each_atom": {"HSE06": 0.043, "DD-PBE0": 0.043, "r²SCAN": 0.044, "PBEsol": 0.041, "PBEsol on the mesh": 0.04}, "spin_in_its_sphere_in_HSE06": {"s": 0.007, "p": 0.025}, "isotropic_a_MHz": {"HSE06": 21.1, "DD-PBE0": 21.1, "r²SCAN": 22.4, "PBEsol": 20.8, "PBEsol on the mesh": 21.4}, "core's_part_of_a_in_HSE06_MHz": -1.52, "axial_b_MHz": {"HSE06": 1.88, "DD-PBE0": 1.87, "r²SCAN": 1.96, "PBEsol": 1.68, "PBEsol on the mesh": 1.63}, "principal_values_in_HSE06_MHz": [24.9, 19.3, 19.2], "axis_of_b_in_HSE06": "0.49 0.13 0.86", "quadrupole_coupling_eQVzz/h_MHz": {"HSE06": 0.19, "DD-PBE0": 0.19, "r²SCAN": 0.19, "PBEsol": 0.22, "PBEsol on the mesh": 0.23}, "η_in_HSE06": 0.27}, {"nucleus": "¹⁴N", "count": 2, "place_Å": "-1.58 3.53 -0.23", "from_the_nearest_atom_with_the_most_spin_Å": 3.85, "neighbours": "4 Ga at 1.93 to 1.96 Å", "spin_on_each_atom": {"HSE06": 0.022, "DD-PBE0": 0.022, "r²SCAN": 0.023, "PBEsol": 0.023, "PBEsol on the mesh": 0.022}, "spin_in_its_sphere_in_HSE06": {"s": 0.004, "p": 0.012}, "isotropic_a_MHz": {"DD-PBE0": 12.5, "r²SCAN": 13.6, "PBEsol": 14.7, "PBEsol on the mesh": 11.6}, "core's_part_of_a_in_HSE06_MHz": -0.67, "axial_b_MHz": {"HSE06": 0.95, "DD-PBE0": 0.95, "r²SCAN": 1.0, "PBEsol": 0.86, "PBEsol on the mesh": 0.9}, "principal_values_in_HSE06_MHz": [14.0, 11.2, 11.1], "axis_of_b_in_HSE06": "-0.53 0.79 -0.32", "quadrupole_coupling_eQVzz/h_MHz": {"HSE06": 0.41, "DD-PBE0": 0.41, "r²SCAN": 0.41, "PBEsol": 0.42, "PBEsol on the mesh": 0.42}, "η_in_HSE06": 0.59}, {"nucleus": "¹⁴N", "count": 2, "place_Å": "-1.57 1.67 -2.82", "from_the_nearest_atom_with_the_most_spin_Å": 1.95, "neighbours": "4 Ga at 1.94 to 1.96 Å", "spin_on_each_atom": {"HSE06": 0.023, "DD-PBE0": 0.023, "r²SCAN": 0.023, "PBEsol": 0.021, "PBEsol on the mesh": 0.022}, "spin_in_its_sphere_in_HSE06": {"s": 0.003, "p": 0.013}, "isotropic_a_MHz": {"HSE06": 9.75, "DD-PBE0": 9.66, "r²SCAN": 10.3, "PBEsol": 8.34, "PBEsol on the mesh": 11.1}, "core's_part_of_a_in_HSE06_MHz": -0.83, "axial_b_MHz": {"HSE06": 1.1, "DD-PBE0": 1.1, "r²SCAN": 1.16, "PBEsol": 0.99, "PBEsol on the mesh": 0.96}, "principal_values_in_HSE06_MHz": [11.9, 8.68, 8.63], "axis_of_b_in_HSE06": "0.51 -0.54 0.67", "quadrupole_coupling_eQVzz/h_MHz": {"HSE06": 0.35, "DD-PBE0": 0.35, "r²SCAN": 0.35, "PBEsol": 0.37, "PBEsol on the mesh": 0.37}, "η_in_HSE06": 0.73}], "agreement_between_methods": {"about": "Each is against HSE06. The overlap is 1 − Σ|s − s′|/Σ(|s| + |s′|) over all atoms, and is 1 where their spins are the same. The counts and the mean are over the shells above that have a principal value of 5 MHz or more in HSE06, and the mean is of the changes' sizes, in the principal value whose axis lies nearest to that of HSE06's largest.", "DD-PBE0": {"overlap_of_the_atoms'_spins": 0.99, "shells_with_the_same_sign_of_a": "8 of 8", "same_strongest_shell": true, "mean_change_in_the_largest_principal_value_percent": 5}, "r²SCAN": {"overlap_of_the_atoms'_spins": 0.97, "shells_with_the_same_sign_of_a": "8 of 8", "same_strongest_shell": true, "mean_change_in_the_largest_principal_value_percent": 11}, "PBEsol": {"overlap_of_the_atoms'_spins": 0.92, "shells_with_the_same_sign_of_a": "8 of 8", "same_strongest_shell": true, "mean_change_in_the_largest_principal_value_percent": 29}}, "host_crystal": {"space_group": "P6_3mc", "primitive_cell_Å": ["3.1839 0.0000 0.0000", "-1.5920 2.7574 0.0000", "0.0000 0.0000 5.1846"], "supercell_matrix": [[3, -1, 1], [-2, -3, 2], [1, -2, -2]], "nearest_image_Å": 12.6}, "run_times": ["a rough start in PBEsol or PBEsol+U, an HSE06 relaxation, and the couplings in HSE06 and then in the three other methods, and in PBEsol on a mesh, in VASP (155 atoms): 10,082 s on 32 vCPUs (AMD EPYC)."]}